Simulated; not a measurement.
{"formula": "TlInSe2", "space_group": "I4/mcm", "property": "Bader charges", "method": {"name": "r²SCAN+rVV10, with Bader's analysis of the density", "program": "our DFT code", "known_error": "In our tests on over 100 crystals, our DFT code's and VASP's mean charges of an element differed by 0.01 e in the median, and by about 0.3 e at most, in perchlorates, where our DFT code's match a calculation with all the electrons."}, "notes": ["A Bader charge is not an oxidation state: in a salt it's usually smaller, and in an alloy it also counts how the atoms share the space.", "Our own script averages the atoms' charges, and gives any maximum of the density on a bond between two like atoms of a non-metal or metalloid to those atoms.", "The values leave out spin–orbit coupling.", "The remaining notes are on the crystal's structure and ground state.", "Without spin–orbit coupling, a narrow gap in r²SCAN+rVV10 of a compound of Sb, Te, Hg or Tl can be too wide as well as too narrow.", "With spin–orbit coupling a gap in r²SCAN+rVV10 is usually too narrow, so it needn't be nearer the real one than the gap without."], "values": {"mean_charges_e": {"Tl": 0.57, "In": 1.12, "Se": -0.85}, "mean_basin_volumes_Å3": {"Tl": 27.8, "In": 19.4, "Se": 32.1}}, "structure": {"cell": {"a": 8.06, "c": 6.858}, "sites": [["Tl", "4a", 0, 0, 0.25], ["In", "4b", 0, 0.5, 0.25], ["Se", "8h", 0.1736, 0.6736, 0]], "relaxed_in": "r²SCAN+rVV10", "starting_structure": "a measured one from the Crystallography Open Database"}, "ground_state": {"method": "r²SCAN+rVV10", "program": "our DFT code", "energy_above_hull_meV_per_atom": 0, "magnetic_order": "none"}, "run_times": {"this_property": ["Our DFT code, r²SCAN+rVV10 single point with Bader charges (8 atoms, 192 k-points): 21 s on 4 vCPUs (AMD EPYC)."]}}